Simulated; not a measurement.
{"formula": "SrTcO3", "space_group": "Imma", "property": "electric field gradients and quadrupole couplings", "method": {"name": "r²SCAN", "program": "dft", "known_error": "In our tests on 74 crystals, none a known magnet or with a U, 83 quadrupole couplings lay typically 10% from the measured ones, but small ones can be far off, and in four salts with nearly degenerate d orbitals Fe's Mössbauer splittings were mostly 1.6 to 3 times too large."}, "notes": ["The gradients are for atoms at rest. Vzz is the tensor's principal value of largest size. A coupling is the size of eQVzz/h, for the isotope's tabulated quadrupole moment Q (Stone, IAEA, INDC(NDS)-0833, 2021). A site's number counts its element's sites in the structure's order.", "The gradients are those of the magnetic state, whose order, uneven filling of the orbitals or slight distortion can give a site a gradient or an asymmetry that the structure's symmetry forbids. Where it makes a site's atoms differ, the largest is given. An NQR line leaves out the hyperfine field of that order, which would split it.", "The remaining notes are on the crystal's structure and ground state.", "r²SCAN can choose the wrong magnetic order, or give one to a crystal that really has none."], "caution": "The crystal's structure or ground state is in some doubt; see the notes after the results.", "values": {"sites": {"Sr": {"Vzz_1e21_V_per_m2": -2.52, "asymmetry": 0.52, "isotope": "87Sr", "quadrupole_coupling_size_MHz": 18.6, "highest_NQR_line_MHz": 3.03}, "Tc": {"Vzz_1e21_V_per_m2": 0.54, "asymmetry": 0.25, "isotope": "99Tc", "quadrupole_coupling_size_MHz": 1.67, "highest_NQR_line_MHz": 0.277}, "O1": {"Vzz_1e21_V_per_m2": 7.53, "asymmetry": 0.13, "Vzz_axis": "along b (towards a neighbouring Tc)", "isotope": "17O", "quadrupole_coupling_size_MHz": 4.66, "highest_NQR_line_MHz": 1.39}, "O2": {"Vzz_1e21_V_per_m2": 7.6, "asymmetry": 0.01, "Vzz_axis": "towards a neighbouring Tc", "isotope": "17O", "quadrupole_coupling_size_MHz": 4.7, "highest_NQR_line_MHz": 1.41}}}, "structure": {"cell": {"a": 5.577, "b": 7.88, "c": 5.632}, "sites": [["Sr", "4e", 0, 0.25, 0.497], ["Tc", "4a", 0, 0, 0], ["O", "4e", 0, 0.25, 0.9459], ["O", "8g", 0.25, 0.0284, 0.25]], "relaxed_in": "r²SCAN", "starting_structure": "a calculated one from the Materials Project"}, "ground_state": {"method": "r²SCAN", "program": "dft", "energy_above_hull_meV_per_atom": 0, "magnetic_order": "antiferromagnetic"}, "notes_on_the_results": {"notes": ["By Löwdin's projections, O1's p orbital along the axis of Vzz holds 1.53 electrons, and the two across it 1.72 each on average; O2's p orbital along the axis of Vzz holds 1.53 electrons, and the two across it 1.73 each on average. These counts move charge from anions to cations, so they compare only between sites with like neighbours, and to about 0.03 electron. In our tests an imbalance of under 0.2 electron followed the gradient poorly.", "The remaining notes are on the crystal's structure and ground state.", "Without a U, the gap in r²SCAN of a compound with moments on an open d shell can be several times too narrow."]}, "run_times": {"this_property": ["r²SCAN single point with electric field gradients (10 atoms, 300 k-points, spin-polarised): 14 s on 16 vCPUs (AMD EPYC).", "r²SCAN single point (10 atoms, 300 k-points, spin-polarised): 15 s on 16 vCPUs (AMD EPYC).", "Together these used 7.7 vCPU-minutes."]}}